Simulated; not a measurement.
{"formula": "Y2HgS4", "space_group": "Fd-3m", "property": "band gap", "method": {"name": "HSE06, without phonons or spin–orbit coupling, but for the values that name the coupling", "program": "dft", "known_error": "In our tests on 150 semiconductors to which it gave 1 to 4 eV, HSE06 missed the measured gap by 0.3 eV on average, and was up to about 1 eV too narrow in ionic ones."}, "notes": ["The change that spin–orbit coupling makes to the gap is from HSE06 made self-consistent with it."], "structure": {"origin_choice": 2, "cell": {"a": 11.225}, "sites": [["Y", "16c", 0, 0, 0], ["Hg", "8b", 0.375, 0.375, 0.375], ["S", "32e", 0.2428, 0.2428, 0.2428]], "relaxed_in": "r²SCAN+rVV10", "starting_structure": "a calculated one, made by putting other elements into a structure from the Materials Project or the Crystallography Open Database and relaxing it with the learned potential PET-OMat"}, "values": {"band_gap_eV": 1.25, "gap_type": "direct", "valence_top_at": "Γ", "conduction_bottom_at": "Γ", "least_direct_gap_eV": 1.25, "band_gap_with_spin_orbit_eV": 1.22, "least_direct_gap_with_spin_orbit_eV": 1.22}, "ground_state": {"method": "r²SCAN+rVV10", "program": "dft", "energy_above_hull_meV_per_atom": 28, "band_gap_eV": 0.69, "band_gap_with_spin_orbit_eV": 0.67, "magnetic_order": "none"}, "run_times": {"this_property": ["HSE06 single point, 2 runs (14 atoms): 8 s (16 k-points) and 19 s (4×4×4 k-mesh) on 16 vCPUs (Intel Xeon).", "HSE06+SOC single point (14 atoms, 16 k-points): 43 s on 16 vCPUs (Intel Xeon).", "Together these used 19 vCPU-minutes."]}}